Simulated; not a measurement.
{"series": "A free film of a compound in the phase non-polar orthorhombic (Pbcn) with (001) faces, 4 layers of cations thick, at its crystal's own lattice, bare", "what_changes": "the compound", "about": "These values are gathered from the members' own records, and the series may have further members that aren't given here. A pair of members is compared in the methods that have both. The methods disagree on it if two put it in opposite orders, each by more than any stated margin, and it's otherwise too close to tell if one is within that margin. Signs are counted likewise. A percentage is null where the mean size is within the margin. Agreement between methods doesn't show that they're right.", "quantities": [{"quantity": "the mean surface energy of its two faces, in J/m²", "methods_and_checks": ["Single points, in VASP unless another code is named, on r²SCAN+rVV10 structures that the learned potential PET-MAD searched, at 0 K with static nuclei. One-shot HSE06 is HSE06's energy and levels on r²SCAN+rVV10's orbitals, without self-consistency. r²SCAN+rVV10's bare surface energies, as means over Wulff shapes, against 17 measured on oxides, nearly all by calorimetry on powders: 28% off on average (our mark is 25%), and 7 are too large in size; the changes between them are 79% off (mark 50%), and 37 of 49 go the right way. This missed our marks. The measurements disagree too: monoclinic ZrO2 has 3.45 J/m² by its heat of solution (Radha et al., 2009), and 1.93 by that of adsorbing water (Drazin and Castro, 2015). r²SCAN+rVV10's shifts of the outer atoms, against 18 from diffraction on TiO2, Al2O3, MgO and ZnO: 64% off on average (our mark is 40%), and 12 are too large in size; 16 of 18 have the right sign. This missed our marks. A search with twice the effort, from another seed, found a lower form, by over 0.02 J/m², in 0 of 40 bare films that keep their phase. The largest gain was 0.00 J/m², or 0% of their mean surface energy. The records give the forms so found, but a film with no such start may have missed as much."], "members": [{"member": "HfO2", "r²SCAN+rVV10": 2.006, "r²SCAN": 1.784, "PBEsol": 1.654, "LDA": 1.857, "one-shot HSE06": 1.639, "HSE06": 1.634}, {"member": "ZrO2", "note": "It has left its phase, as it was cut. ZrO2's free Pbcn crystal isn't quite a minimum in r²SCAN+rVV10. "}, {"member": "Hf0.5Zr0.5O2", "note": "A film that we count as having left this phase is 0.02 J/m² lower in r²SCAN+rVV10.", "r²SCAN+rVV10": 1.921, "r²SCAN": 1.704, "PBEsol": 1.581, "LDA": 1.789, "one-shot HSE06": 1.572, "HSE06": 1.569}], "agreement": {"margin": 0.02, "all methods": {"on_each_member's_sign": {"agree": 2, "disagree": 0}, "on_each_pair's_order": {"agree": 1, "disagree": 0}}, "r²SCAN against r²SCAN+rVV10": {"on_each_member's_sign": {"agree": 2, "disagree": 0}, "on_each_pair's_order": {"agree": 1, "disagree": 0}, "mean_difference": -0.219, "mean_absolute_difference_as_percent_of_the_mean_size": 11.2, "mean_absolute_difference_in_changes_between_members_as_percent_of_their_mean_size": 5.9}, "PBEsol against r²SCAN+rVV10": {"on_each_member's_sign": {"agree": 2, "disagree": 0}, "on_each_pair's_order": {"agree": 1, "disagree": 0}, "mean_difference": -0.346, "mean_absolute_difference_as_percent_of_the_mean_size": 17.6, "mean_absolute_difference_in_changes_between_members_as_percent_of_their_mean_size": 14.1}, "LDA against r²SCAN+rVV10": {"on_each_member's_sign": {"agree": 2, "disagree": 0}, "on_each_pair's_order": {"agree": 1, "disagree": 0}, "mean_difference": -0.14, "mean_absolute_difference_as_percent_of_the_mean_size": 7.2, "mean_absolute_difference_in_changes_between_members_as_percent_of_their_mean_size": 20.0}, "one-shot HSE06 against r²SCAN+rVV10": {"on_each_member's_sign": {"agree": 2, "disagree": 0}, "on_each_pair's_order": {"agree": 1, "disagree": 0}, "mean_difference": -0.358, "mean_absolute_difference_as_percent_of_the_mean_size": 18.2, "mean_absolute_difference_in_changes_between_members_as_percent_of_their_mean_size": 21.2}, "HSE06 against r²SCAN+rVV10": {"on_each_member's_sign": {"agree": 2, "disagree": 0}, "on_each_pair's_order": {"agree": 1, "disagree": 0}, "mean_difference": -0.362, "mean_absolute_difference_as_percent_of_the_mean_size": 18.4, "mean_absolute_difference_in_changes_between_members_as_percent_of_their_mean_size": 23.5}}}, {"quantity": "the film's energy over the compound's usual crystal, in meV per cation", "methods_and_checks": ["Single points, in VASP unless another code is named, on r²SCAN+rVV10 structures that the learned potential PET-MAD searched, at 0 K with static nuclei. One-shot HSE06 is HSE06's energy and levels on r²SCAN+rVV10's orbitals, without self-consistency. r²SCAN+rVV10's bare surface energies, as means over Wulff shapes, against 17 measured on oxides, nearly all by calorimetry on powders: 28% off on average (our mark is 25%), and 7 are too large in size; the changes between them are 79% off (mark 50%), and 37 of 49 go the right way. This missed our marks. The measurements disagree too: monoclinic ZrO2 has 3.45 J/m² by its heat of solution (Radha et al., 2009), and 1.93 by that of adsorbing water (Drazin and Castro, 2015). r²SCAN+rVV10's shifts of the outer atoms, against 18 from diffraction on TiO2, Al2O3, MgO and ZnO: 64% off on average (our mark is 40%), and 12 are too large in size; 16 of 18 have the right sign. This missed our marks. A search with twice the effort, from another seed, found a lower form, by over 0.02 J/m², in 0 of 40 bare films that keep their phase. The largest gain was 0.00 J/m², or 0% of their mean surface energy. The records give the forms so found, but a film with no such start may have missed as much."], "members": [{"member": "HfO2", "r²SCAN+rVV10": 996.0, "r²SCAN": 871.3, "PBEsol": 854.9, "LDA": 995.2, "one-shot HSE06": 780.5, "HSE06": 778.5}, {"member": "ZrO2", "note": "It has left its phase, as it was cut. ZrO2's free Pbcn crystal isn't quite a minimum in r²SCAN+rVV10. ", "r²SCAN+rVV10": 889.8, "r²SCAN": 763.8, "PBEsol": 740.9, "LDA": 893.9, "one-shot HSE06": 684.4, "HSE06": 683.9}, {"member": "Hf0.5Zr0.5O2", "note": "A film that we count as having left this phase is 0.02 J/m² lower in r²SCAN+rVV10.", "r²SCAN+rVV10": 976.7, "r²SCAN": 857.0, "PBEsol": 842.0, "LDA": 981.0, "one-shot HSE06": 773.9, "HSE06": 774.4}], "agreement": {"margin": 3.0, "all methods": {"on_each_member's_sign": {"agree": 3, "disagree": 0}, "on_each_pair's_order": {"agree": 3, "disagree": 0}}, "r²SCAN against r²SCAN+rVV10": {"on_each_member's_sign": {"agree": 3, "disagree": 0}, "on_each_pair's_order": {"agree": 3, "disagree": 0}, "mean_difference": -123.0, "mean_absolute_difference_as_percent_of_the_mean_size": 12.9, "mean_absolute_difference_in_changes_between_members_as_percent_of_their_mean_size": 5.9}, "PBEsol against r²SCAN+rVV10": {"on_each_member's_sign": {"agree": 3, "disagree": 0}, "on_each_pair's_order": {"agree": 3, "disagree": 0}, "mean_difference": -142.0, "mean_absolute_difference_as_percent_of_the_mean_size": 14.8, "mean_absolute_difference_in_changes_between_members_as_percent_of_their_mean_size": 13.4}, "LDA against r²SCAN+rVV10": {"on_each_member's_sign": {"agree": 3, "disagree": 0}, "on_each_pair's_order": {"agree": 3, "disagree": 0}, "mean_difference": 2.53, "mean_absolute_difference_as_percent_of_the_mean_size": 0.3, "mean_absolute_difference_in_changes_between_members_as_percent_of_their_mean_size": 4.8}, "one-shot HSE06 against r²SCAN+rVV10": {"on_each_member's_sign": {"agree": 3, "disagree": 0}, "on_each_pair's_order": {"agree": 3, "disagree": 0}, "mean_difference": -208.0, "mean_absolute_difference_as_percent_of_the_mean_size": 21.8, "mean_absolute_difference_in_changes_between_members_as_percent_of_their_mean_size": 12.0}, "HSE06 against r²SCAN+rVV10": {"on_each_member's_sign": {"agree": 3, "disagree": 0}, "on_each_pair's_order": {"agree": 3, "disagree": 0}, "mean_difference": -209.0, "mean_absolute_difference_as_percent_of_the_mean_size": 21.9, "mean_absolute_difference_in_changes_between_members_as_percent_of_their_mean_size": 14.3}}}, {"quantity": "the film's gap, in eV", "methods_and_checks": ["Single points, in VASP unless another code is named, on r²SCAN+rVV10 structures that the learned potential PET-MAD searched, at 0 K with static nuclei. One-shot HSE06 is HSE06's energy and levels on r²SCAN+rVV10's orbitals, without self-consistency. The crystals' ionisation energies in HSE06, one-shot or self-consistent, against 9 from photoemission on oxides and GaN: 7% off on average (our mark is 10%), and 3 are too large in size; the changes between them are 71% off (mark 50%), and 24 of 27 go the right way. This missed our marks. A search with twice the effort, from another seed, found a lower form, by over 0.02 J/m², in 0 of 40 bare films that keep their phase. The largest gain was 0.00 J/m², or 0% of their mean surface energy. The records give the forms so found, but a film with no such start may have missed as much. One-shot gaps are wider than self-consistent ones by 10% in TiO2, 32% in CeO2, and within 5% of them in our other compounds that had both."], "members": [{"member": "HfO2", "r²SCAN+rVV10": 4.05, "one-shot HSE06": 5.16, "HSE06": 5.06}, {"member": "ZrO2", "note": "It has left its phase, as it was cut. ZrO2's free Pbcn crystal isn't quite a minimum in r²SCAN+rVV10. ", "r²SCAN+rVV10": 4.47, "one-shot HSE06": 5.69, "HSE06": 5.57}, {"member": "Hf0.5Zr0.5O2", "note": "A film that we count as having left this phase is 0.02 J/m² lower in r²SCAN+rVV10.", "r²SCAN+rVV10": 4.04, "one-shot HSE06": 5.17, "HSE06": 5.07}], "agreement": {"margin": 0.05, "all methods": {"on_each_member's_sign": {"agree": 3, "disagree": 0}, "on_each_pair's_order": {"agree": 2, "disagree": 0, "too_close_to_tell": 1}}, "one-shot HSE06 against r²SCAN+rVV10": {"on_each_member's_sign": {"agree": 3, "disagree": 0}, "on_each_pair's_order": {"agree": 2, "disagree": 0, "too_close_to_tell": 1}, "mean_difference": 1.15, "mean_absolute_difference_as_percent_of_the_mean_size": 27.5, "mean_absolute_difference_in_changes_between_members_as_percent_of_their_mean_size": 25.6}, "HSE06 against r²SCAN+rVV10": {"on_each_member's_sign": {"agree": 3, "disagree": 0}, "on_each_pair's_order": {"agree": 2, "disagree": 0, "too_close_to_tell": 1}, "mean_difference": 1.05, "mean_absolute_difference_as_percent_of_the_mean_size": 25.0, "mean_absolute_difference_in_changes_between_members_as_percent_of_their_mean_size": 20.9}}}, {"quantity": "the crystal's ionisation energy through the film's faces, as their mean, in eV", "methods_and_checks": ["Single points, in VASP unless another code is named, on r²SCAN+rVV10 structures that the learned potential PET-MAD searched, at 0 K with static nuclei. One-shot HSE06 is HSE06's energy and levels on r²SCAN+rVV10's orbitals, without self-consistency. The crystals' ionisation energies in HSE06, one-shot or self-consistent, against 9 from photoemission on oxides and GaN: 7% off on average (our mark is 10%), and 3 are too large in size; the changes between them are 71% off (mark 50%), and 24 of 27 go the right way. This missed our marks. A search with twice the effort, from another seed, found a lower form, by over 0.02 J/m², in 0 of 40 bare films that keep their phase. The largest gain was 0.00 J/m², or 0% of their mean surface energy. The records give the forms so found, but a film with no such start may have missed as much. One-shot gaps are wider than self-consistent ones by 10% in TiO2, 32% in CeO2, and within 5% of them in our other compounds that had both."], "members": [{"member": "HfO2", "r²SCAN+rVV10": 7.69, "one-shot HSE06": 8.44, "HSE06": 8.43}, {"member": "ZrO2", "note": "It has left its phase, as it was cut. ZrO2's free Pbcn crystal isn't quite a minimum in r²SCAN+rVV10. "}, {"member": "Hf0.5Zr0.5O2", "note": "A film that we count as having left this phase is 0.02 J/m² lower in r²SCAN+rVV10.", "r²SCAN+rVV10": 7.52, "one-shot HSE06": 8.27, "HSE06": 8.27}], "agreement": {"margin": 0.05, "all methods": {"on_each_member's_sign": {"agree": 2, "disagree": 0}, "on_each_pair's_order": {"agree": 1, "disagree": 0}}, "one-shot HSE06 against r²SCAN+rVV10": {"on_each_member's_sign": {"agree": 2, "disagree": 0}, "on_each_pair's_order": {"agree": 1, "disagree": 0}, "mean_difference": 0.75, "mean_absolute_difference_as_percent_of_the_mean_size": 9.9, "mean_absolute_difference_in_changes_between_members_as_percent_of_their_mean_size": 0.0}, "HSE06 against r²SCAN+rVV10": {"on_each_member's_sign": {"agree": 2, "disagree": 0}, "on_each_pair's_order": {"agree": 1, "disagree": 0}, "mean_difference": 0.745, "mean_absolute_difference_as_percent_of_the_mean_size": 9.8, "mean_absolute_difference_in_changes_between_members_as_percent_of_their_mean_size": 5.9}}}, {"quantity": "the mean surface stress, in N/m", "methods_and_checks": ["Single points, in VASP unless another code is named, on r²SCAN+rVV10 structures that the learned potential PET-MAD searched, at 0 K with static nuclei. One-shot HSE06 is HSE06's energy and levels on r²SCAN+rVV10's orbitals, without self-consistency. It hasn't been checked against measurements. A search with twice the effort, from another seed, found a lower form, by over 0.02 J/m², in 0 of 40 bare films that keep their phase. The largest gain was 0.00 J/m², or 0% of their mean surface energy. The records give the forms so found, but a film with no such start may have missed as much."], "members": [{"member": "HfO2", "r²SCAN+rVV10": -0.06}, {"member": "ZrO2", "note": "It has left its phase, as it was cut. ZrO2's free Pbcn crystal isn't quite a minimum in r²SCAN+rVV10. "}, {"member": "Hf0.5Zr0.5O2", "note": "A film that we count as having left this phase is 0.02 J/m² lower in r²SCAN+rVV10.", "r²SCAN+rVV10": -0.26}]}]}